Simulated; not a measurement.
{"formula": "BeSe", "space_group": "F-43m", "property": "point defect", "of": {"defect": "Ga on Be's site"}, "method": {"name": "HSE06 supercell at one k-point, with the atoms held where r²SCAN left them after a search in PBEsol, and corrected for its size", "program": "VASP 6.6.1, with our DFT code for the band gap and the permittivities, and pydefect 0.10.1 for the correction", "known_error": "Twenty donors' levels were 0.13 eV from measured ones on average, but the eight deeper than 0.1 eV were 0.3 off and the worst 1.2."}, "notes": ["Charges from +1 to −1 were calculated, in a supercell of 54 atoms whose images lie 11.0 Å apart. There, at one mean-value k-point, away from Γ, VASP relaxed ten defect structures with PBEsol, and then, with r²SCAN, the best at each charge that the defect held. A relaxation stops, often at its first step in the second functional, once it is predicted to gain under 4 meV more in the first or 8 meV in the second, and that gain is counted. One that runs out of steps may have up to 50 meV left. The size correction (after Kumagai and Oba) uses a static permittivity of 7.5.", "Only the nearest neighbours are listed, so longer bonds may be left out.", "The remaining notes are on the crystal's structure and ground state.", "The gap in r²SCAN is typically 20 to 30% too narrow, by our tests."], "caution": "Some of these results are doubtful; see the notes after them.", "values": {"host_band_gap_eV": 3.49, "stable_charges": null, "transition_levels": [{"charges": "+1/-1", "above_valence_band_eV": null, "below_conduction_band_eV": null}]}, "structure": {"cell": {"a": 5.162}, "sites": [["Be", "4a", 0, 0, 0], ["Se", "4c", 0.25, 0.25, 0.25]], "relaxed_in": "r²SCAN", "starting_structure": "a calculated one from the Materials Project"}, "ground_state": {"method": "r²SCAN", "program": "our DFT code", "energy_above_hull_meV_per_atom": 0, "magnetic_order": "none"}, "notes_on_the_results": {"notes": ["VASP then ran HSE06 on four of the defect's structures and on the perfect cell, with the atoms held. Those are the states that were stable in r²SCAN or might become so, and the hybrid hasn't tested any other charge. The valence-band top is the perfect cell's highest level, moved by r²SCAN's step from its k-point to the true top, and the gap of 3.5 eV is HSE06's by our DFT code.", "As the Fermi level rises through the gap, the defect's charge seems to go from +1 to −1. (+1/−1) isn't settled: at a charge of 0, the study in r²SCAN, with self-interaction taken out, traps its electron, and the hybrid binds it less than that study does, and by under 0.6 eV if at all, on a structure from that study. Whatever that state's energy, the charges +1 and −1 cross 3.18 eV above the valence-band top and 0.31 eV below the conduction-band bottom, so the donor level is at least that deep. The charge of −1 may not be stable at all, since the state at a charge of 0 may lie lower.", "Counting from the valence-band top, the study from r²SCAN's energies, in the same gap, has (+1/0) at 2.78 eV. That study's energy at a charge of 0 isn't plain r²SCAN's, whose self-interaction tends to spread a carrier. The trapped electron's energy is taken from its orbital, as calculated in the same structure without that carrier. Not all of that study's levels are settled.", "At a charge of +1, it has 4 Se at 2.38 Å, where Be had 4 Se at 2.24 Å. At a charge of −1, it has 3 Se at 2.46 Å and 3 Be at 2.63 Å, where Be had 4 Se at 2.24 Å, and lies 1.4 Å off the site.", "With self-interaction taken out, the study in r²SCAN traps an electron 0.71 eV from the conduction-band bottom, at a charge of 0. Methods can differ by half an eV or more on such a carrier, even on one structure.", "These further numbers aren't settled. A state at a charge of 0 isn't counted, since a carrier is bound less than in r²SCAN with its self-interaction taken out. If it is counted, then by HSE06's own states, at +1, 0 and −1, the metastable (+1/0) lies 0.21 eV below the conduction-band bottom.", "No starting structure put a second electron into the first one's distortion, so a state with two may lie lower than any here, which would deepen its level or add one.", "HSE06 often makes so wide a gap too narrow, by a few tenths of an eV or, in the widest, by over 2 eV, so levels may lie further from one edge or both than is given, and one just inside the true gap may be missed."]}, "run_times": {"this_property": ["Our DFT code, r²SCAN single point (2 atoms, 7×7×7 k-mesh): 6 s on 4 vCPUs (Intel Xeon).", "Our DFT code, HSE06 single point with band energies (2 atoms, 5×5×5 k-mesh, bands at 2 k-points): 7 s on 16 vCPUs (Intel Xeon).", "Our DFT code, r²SCAN single point with band energies (2 atoms, 8×8×8 k-mesh, bands at 4 k-points): 5 s on 4 vCPUs (Intel Xeon).", "Our DFT code, r²SCAN DFPT Γ-point phonons, permittivity and Born charges with their ground state (2 atoms, 7×7×7 k-mesh, 7×7×7 k-mesh for the density and further k-points of its own for the field's response): 4 s on 4 vCPUs (AMD EPYC).", "pydefect, finite-size charge corrections, 16 runs: 2 to 3 s each on 4 vCPUs (AMD EPYC), summing to 36 s.", "Its runs, timed or not, include those on the perfect crystal, and the semilocal search for the defect's structures."]}}